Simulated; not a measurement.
{"subject": "Diffusion of one Ir adatom on α-cristobalite SiO₂(101) with 4.9 single silanols per nm²", "series": ["Adatoms on α-cristobalite SiO₂(101) with 4.9 single silanols per nm², in which the adatom changes"], "substrate": "The cell has H₁₆O₆₄Si₃₂ and one adatom, in 12.86 × 12.86 Å at 99°, and is 23.8 Å high. The slab was cut from the bulk crystal, with two sheets of tetrahedra. Its lowest layers are held at the bulk's places, and their cut bonds are capped with H. Its top was annealed with the learned potential PET-MAD-S 1.6, and r²SCAN+rVV10 then chose among several forms. Its lattice constants are r²SCAN+rVV10's. The clean slab was relaxed in each semilocal method, also from one random shake, which found nothing lower by over 0.02 eV.", "method": {"r²SCAN+rVV10": "Plane-wave PAW in the DFT code, with a cutoff of 570 eV (the middle of a smooth one), 2 × 2 k-points centred on Γ, Gaussian smearing of 0.01 eV extrapolated to zero, and a dipole correction. Spin is collinear, with a free moment. Each site and saddle is converged to 0.03 eV/Å on DFT's own forces, and each saddle's DFT curvature along its path is negative or nearly zero, unless a doubt says otherwise. Forces had an SCF tolerance of 1e-6 eV an atom, which is looser than the default. Each energy had the default, and the program's search for lower electronic states.", "rev-vdW-DF2": "Converged in the same way in the same cell, with a cutoff of 510 eV. Its points began at r²SCAN+rVV10's, and it had no search of its own for other sites or paths.", "PBEsol": "Converged in the same way in the same cell, with a cutoff of 510 eV. Its points began at r²SCAN+rVV10's, and it had no search of its own for other sites or paths.", "HSE06+D3(BJ)": "Single points on r²SCAN+rVV10's structures, at 510 eV, with the search for lower electronic states. D3 has its published weights, under which its coefficients can jump along a path, so the barriers are HSE06's without it. Only each route's highest saddle was repeated.", "search": "The learned potential PET-MAD-S v1.6.0, corrected to this case's 368 r²SCAN+rVV10 points, proposed the structures. From 28 unlike places it found 44 sites and traced 72 paths between sites. Exchange with the surface's atoms isn't covered. Every energy here is DFT's, but which sites a saddle joins, and the stability of each point in other directions, rest on that corrected potential. Two uncorrected potentials also relaxed starts on and between the surface's caps. DFT tried 3 proposals of theirs, which gave no site under the lowest until then. Routes that stop at a minimum beneath the surface weren't sought.", "left_out": "The energies have no zero-point or thermal part, and no spin–orbit coupling. The cell is neutral, and the surface has no defects but those named."}, "known_errors": ["Against 87 measured barriers on flat faces, mostly of metals, r²SCAN+rVV10's median error is 26% (0.08 eV), more often too high than too low, which misses our mark of 20%. Between cases that share an adatom or a substrate and differ by over 0.1 eV, it has the right order in 169 of 186 pairs, with a mean error of 47% of the mean difference. The measurements have errors too, and those of different laboratories sometimes differ severalfold. Only 9 of them aren't on metals (Ge(001), Si(001), TiO2(110), graphene), and there the median error is 31% (0.09 eV), or 26% in PBEsol.", "Against 26 measured adsorption energies of metal atoms, nearly all on metals, r²SCAN+rVV10's median error is 26% (0.53 eV; always guessing the measured median gives 15%), and it binds too strongly in 21. That misses our mark of 10%.", "A harder search from other starts, begun on another potential, was made for 19 random cases of this sort (4 slower ones, on the less symmetric faces above all, had not ended, and may do worse). It changed 1 of 18 barriers by over 0.03 eV (+0.12 eV), and 3 more had a value in only one of the searches. Rearranged structures are only met by chance, and it met one over 0.1 eV below the usual search's lowest in 4 of those cases. In one its lowest site was 0.1 eV (3%) lower.", "Thicker or wider slabs of this sort weren't tried with an adatom."], "meanings": "An adsorption energy is from the clean slab and the free atom, and is negative where the atom binds. A barrier for hopping is the highest saddle on the lowest route that was found from the adatom's lowest site to a copy of it, less that site's energy. A structure counts as rearranged, and not as a site, if an atom of the slab has left its place, or if the adatom lies over 2 Å below where it would touch the slab from above (by covalent radii). The capping O isn't counted in that height, so a site may lie between the caps or under them. At a site no such O has come off the slab. Hydrogen isn't counted in that height, and at a site the hydrogens may have turned, and one may have left its atom, by up to 4.2 Å.", "doubts": ["Some of these results are doubtful; see the notes after them."], "energies_eV": {"adsorption energy": {"r²SCAN+rVV10": -3.173, "rev-vdW-DF2": -3.172, "PBEsol": -3.71, "HSE06+D3(BJ)": -2.814}, "adsorption energy in the rearranged structure": {"r²SCAN+rVV10": -3.625}}, "not_found": ["r²SCAN+rVV10 has no barrier for hopping in the easiest direction, as its search ended with no route whose site and highest saddle it had both matched to converged ones."], "agreement_between_methods": ["The adsorption energy spans 0.896 eV among these 4 methods, or 28% of their mean size.", "They agree on the sign of each energy that more than one of them gives."], "sites_and_saddles_in_r²SCAN+rVV10": {"lowest site": {"nearest_neighbours_A": "1 H at 1.55, 1 O at 1.95, 1 O at 2.10", "height_over_the_clean_slab's_outermost_atom_A": -0.23, "most_displaced_atom_of_the_slab_but_any_H_that_keeps_its_bond": "H, by 2.45 Å, with its neighbours 1 Ir at 1.55 Å", "adatom's_Bader_charge_e": 0.57, "adatom's_Hirshfeld_moment_muB": 0.82, "cell's_moment_muB": 1.0, "highest_filled_and_lowest_empty_level_at_the_sampled_k_points_from_the_vacuum_eV": {"r²SCAN+rVV10": [-5.82, -4.1], "HSE06+D3(BJ)": [-6.39, -3.42]}, "atoms_around_the_adatom_A": "Ir 0.00 0.00 0.00; H 0.49 0.29 1.45; O -1.40 1.35 -0.13; O 1.58 -1.38 -0.18; H 1.36 1.69 0.44; O -1.03 -0.22 -2.07; H 2.36 -1.24 0.38; Si -1.86 1.16 -1.68; Si 1.75 -1.96 -1.75; O 2.00 2.43 0.26; Si -1.21 -1.82 -2.32; O 0.28 -2.44 -2.19; O -2.21 -2.54 -1.29; O 2.33 -0.79 -2.68; O 2.21 1.86 -2.40; O -1.38 2.35 -2.66; Si 2.01 3.00 -1.24; O -3.40 0.82 -1.97; O 0.64 3.77 -1.64"}, "rearranged structure": {"energy_over_the_lowest_site_eV": -0.452, "nearest_neighbours_A": "2 H at 1.54, 1 O at 1.98, 1 O at 1.99", "height_over_the_clean_slab's_outermost_atom_A": -0.16, "most_displaced_atom_of_the_slab_but_any_H_that_keeps_its_bond": "H, by 3.25 Å, with its neighbours 1 Ir at 1.54 Å", "adatom's_Bader_charge_e": 1.05, "adatom's_Hirshfeld_moment_muB": 0.69, "cell's_moment_muB": 1.0, "highest_filled_and_lowest_empty_level_at_the_sampled_k_points_from_the_vacuum_eV": {"r²SCAN+rVV10": [-5.91, -4.78]}, "atoms_around_the_adatom_A": "Ir 0.00 0.00 0.00; H 0.44 0.21 1.46; H -0.95 -1.17 0.31; O 1.57 -1.15 -0.37; O -1.41 1.38 -0.23; O -1.10 -0.27 -2.14; O 1.61 1.90 -0.09; H 2.38 1.46 0.30; Si -1.96 1.09 -1.73; Si 1.64 -1.97 -1.76; Si -1.29 -1.87 -2.39; O 0.18 -2.51 -2.25; Si 1.87 2.75 -1.47; O -2.32 -2.57 -1.36; O 2.08 1.67 -2.66; O 2.26 -0.98 -2.90; O -1.55 2.27 -2.77; O 0.52 3.58 -1.74; O -3.52 0.74 -1.94"}}, "clean_surface": {"band_edges_on_a_Γ_centred_2x2_mesh_from_the_vacuum_eV": {"r²SCAN+rVV10": [-8.31, -1.59], "HSE06+D3(BJ)": [-9.17, -1.4]}, "the_same_at_the_k_points_of_the_adatom's_runs,_which_can_miss_the_edges": {"r²SCAN+rVV10": [-8.31, -1.59], "HSE06+D3(BJ)": [-9.17, -1.4]}}, "free_atom": {"moment_muB": {"r²SCAN+rVV10": 3.0, "rev-vdW-DF2": 3.0, "PBEsol": 3.0, "HSE06+D3(BJ)": 3.0}}, "notes_on_the_results": {"doubts": ["The search in r²SCAN+rVV10 stopped at its limit of paths or time, with rival routes untraced, so a barrier may be too high.", "The search met a structure in which the atom has gone beneath the surface, or displaced or reacted with its atoms, and which is 0.45 eV lower in r²SCAN+rVV10. So any barriers are those of a metastable adatom, and the barrier to that structure, which wasn't calculated, may be lower.", "At the lowest site one O–H bond has gone from 0.97 to 2.68 Å, with that H 1.55 Å from the adatom. So the adsorption energy includes a partial or whole reaction with the surface, and a hop may break and remake such bonds."]}, "run_times": ["r²SCAN+rVV10 relaxation of a clean slab (112 atoms): 386 s on 16 vCPUs (Intel Xeon).", "search for sites and paths on the learned potential PET-MAD-S v1.6.0 (113 atoms): 6,451 s on 16 vCPUs (AMD EPYC).", "r²SCAN+rVV10 single points that steer the search in the DFT code, 42 runs (113 atoms): 108 to 901 s each on 16 vCPUs (AMD EPYC, AMD EPYC 9755, Intel Xeon, Intel Xeon 6975P-C).", "search for sites and paths on the learned potential PET-MAD-S v1.6.0, corrected to the DFT points so far, 12 runs (113 atoms): 8,438 to 19,039 s each on 16 vCPUs (AMD EPYC, Intel Xeon).", "r²SCAN+rVV10 points that settle a minimum, and its search for lower states, in the DFT code, 6 runs (113 atoms): 722 to 1,859 s each on 16 vCPUs (AMD EPYC, Intel Xeon, Intel Xeon 6975P-C).", "r²SCAN+rVV10 points that settle a saddle, and its search for lower states, in the DFT code, 5 runs (113 atoms): 546 to 3,127 s each on 16 vCPUs (AMD EPYC, Intel Xeon, Intel Xeon 6975P-C, Intel Xeon Platinum 8488C).", "search for sites between the caps, on the learned potential PET-MAD-S v1.6.0 (113 atoms): 182 s on 16 vCPUs (Intel Xeon).", "search for sites between the caps, on the learned potential PET-OMat-S v1.0.0 (113 atoms): 241 s on 16 vCPUs (Intel Xeon).", "r²SCAN+rVV10 single points that steer the search in the DFT code, 52 runs (113 atoms): 13 to 34 s each on one H100.", "r²SCAN+rVV10 points that settle a minimum, and its search for lower states, in the DFT code, 9 runs (113 atoms): 45 to 147 s each on one H100.", "r²SCAN+rVV10 points that settle a saddle, and its search for lower states, in the DFT code, 9 runs (113 atoms): 40 to 209 s each on one H100.", "r²SCAN+rVV10 single point of a clean slab, with the search for lower states, in the DFT code (112 atoms): 105 s on 16 vCPUs (AMD EPYC).", "r²SCAN+rVV10 states of a free atom in the DFT code (1 atoms): 242 s on 8 vCPUs (AMD EPYC).", "r²SCAN+rVV10 single point of a clean slab, for its band edges, in the DFT code (112 atoms): 8 s on one H200.", "rev-vdW-DF2 relaxation of a clean slab, 2 runs (112 atoms): 16 to 21 s each on one H100.", "rev-vdW-DF2 points that settle a minimum, and its search for lower states, in the DFT code, 2 runs (113 atoms): 60 to 127 s each on one H100.", "PBEsol relaxation of a clean slab, 2 runs (112 atoms): 14 to 26 s each on one H100.", "PBEsol points that settle a minimum, and its search for lower states, in the DFT code, 2 runs (113 atoms): 75 to 195 s each on one H100.", "rev-vdW-DF2 single point of a clean slab, with the search for lower states, in the DFT code (112 atoms): 19 s on one H100.", "rev-vdW-DF2 states of a free atom in the DFT code (1 atoms): 81 s on 8 vCPUs (AMD EPYC).", "PBEsol single point of a clean slab, with the search for lower states, in the DFT code (112 atoms): 16 s on one H100.", "PBEsol states of a free atom in the DFT code (1 atoms): 33 s on 8 vCPUs (AMD EPYC).", "HSE06+D3(BJ) single point of a clean slab, with the search for lower states, in the DFT code (112 atoms): 36 s on one H100.", "HSE06+D3(BJ) states of a free atom in the DFT code (1 atoms): 86 s on 8 vCPUs (AMD EPYC).", "HSE06+D3(BJ) single point of a clean slab, for its band edges, in the DFT code (112 atoms): 13 s on one H100.", "HSE06+D3(BJ) single points, with the search for lower states, in the DFT code (113 atoms): 46 s on one H100."]}